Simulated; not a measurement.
{"formula": "Pd3P2S8", "space_group": "P-3m1", "property": "point defect", "of": {"defect": "interstitial S"}, "method": {"name": "HSE06 supercell at one k-point, with the atoms held where r²SCAN+rVV10 left them after a search in PBEsol, and corrected for its size", "program": "VASP 6.6.1, with our DFT code for the band gap and the permittivities, and pydefect 0.10.1 for the correction", "known_error": "This sort of defect wasn't checked systematically, but donors' levels deeper than 0.1 eV were 0.3 eV from measured ones on average, and anion vacancies' 0.5 eV."}, "notes": ["Charges from +2 to −2 were calculated, in a supercell of 52 atoms whose images lie 10.0 Å apart. There, at one mean-value k-point, away from Γ, VASP relaxed 17 defect structures with PBEsol, and then, with r²SCAN+rVV10, the best at each charge that the defect held. A relaxation stops, often at its first step in the second functional, once it is predicted to gain under 4 meV more in the first or 8 meV in the second, and that gain is counted. One that runs out of steps may have up to 50 meV left. The size correction (after Kumagai and Oba) uses a static permittivity of 6.9 to 8.1 by axis.", "Each charge's spin was chosen in PBEsol, at a k-point that splits degenerate levels, so a higher one may be the true one. Only its likeliest places were calculated, so a lower one may have been missed. Only the nearest neighbours are listed, so longer bonds may be left out.", "In such a compound of Pd, HSE06's gap may be too wide as well as too narrow, and the levels' depths err with it.", "The remaining notes are on the crystal's structure and ground state.", "The gap in r²SCAN+rVV10 is typically 20 to 30% too narrow, by our tests."], "caution": "Some of these results are doubtful; see the notes after them.", "structure": {"cell": {"a": 6.882, "c": 7.242}, "sites": [["Pd", "3e", 0.5, 0, 0], ["P", "2d", "1/3", "2/3", 0.3333], ["S", "2d", "1/3", "2/3", 0.5972], ["S", "6i", 0.1794, 0.8206, 0.1872]], "relaxed_in": "r²SCAN+rVV10", "starting_structure": "a measured one from the Crystallography Open Database"}, "values": {"host_band_gap_eV": 2.6, "stable_charges": [2, 1, 0, -1], "transition_levels": [{"charges": "+2/+1", "above_valence_band_eV": 0.08, "below_conduction_band_eV": 2.51}, {"charges": "+1/0", "above_valence_band_eV": 0.51, "below_conduction_band_eV": 2.08}, {"charges": "0/-1", "above_valence_band_eV": 2.4, "below_conduction_band_eV": 0.2}]}, "ground_state": {"method": "r²SCAN+rVV10", "program": "our DFT code", "energy_above_hull_meV_per_atom": 0, "magnetic_order": "none"}, "notes_on_the_results": {"notes": ["VASP then ran HSE06 on five of the defect's structures and on the perfect cell, with the atoms held. Those are the states that were stable in r²SCAN or might become so, and the hybrid hasn't tested any other charge. The valence-band top is the perfect cell's highest level, moved by r²SCAN's step from its k-point to the true top, and the gap of 2.6 eV is HSE06's by our DFT code.", "As the Fermi level rises through the gap, the defect's charge goes from +2 to +1, then 0, then −1. (+2/+1) lies 0.08 eV above the valence-band top and 2.51 eV below the conduction-band bottom. (+1/0) lies 0.51 eV above the valence-band top and 2.08 eV below the conduction-band bottom. (0/−1) lies 2.40 eV above the valence-band top and 0.20 eV below the conduction-band bottom.", "Counting from the valence-band top, the study from r²SCAN+rVV10's energies, in the same gap, has (+2/+1) at 0.45 eV; (+1/0) at 0.70 eV; (0/−1) at 2.07 eV.", "At a charge of −1, with one unpaired electron and 69% of the atoms' spin on two Pd, it has 1 S at 1.95 Å. At a charge of 0, it has 1 P at 2.12 Å and 1 S at 2.13 Å, and one S atom has moved 0.9 Å away from it. At a charge of +1, with one unpaired electron and 45% of the atoms' spin on one S, it has 1 S at 1.98 Å, and one S atom has moved 0.9 Å away from it. At a charge of +2, it has 1 S at 1.98 Å, and one S atom has moved 0.8 Å away from it.", "That near the valence-band top, and at so high a charge, (+2/+1) may not lie in the gap at all, given the error of the correction for the cell's size. Not every starting structure settled in the search for a distortion that traps a hole at a charge of −2, so a lower state at a charge of −1 may have been missed."]}, "run_times": {"this_property": ["Our DFT code, r²SCAN single point, 2 runs (13 atoms): 10 s (48 k-points) and 12 s (144 k-points) on 4 vCPUs (AMD EPYC).", "Our DFT code, r²SCAN single point with band energies, 3 runs (13 atoms): from 9 s (48 k-points, bands at 19 k-points) to 13 s (48 k-points, bands at 40 k-points) on 4 vCPUs (AMD EPYC), summing to 33 s.", "Our DFT code, HSE06 single point (13 atoms, 48 k-points): 34 s on 16 vCPUs (AMD EPYC).", "Our DFT code, r²SCAN DFPT Γ-point phonons, permittivity and Born charges with their ground state (13 atoms, 4×4×4 k-mesh, further k-points of its own for the field's response): 40 s on 16 vCPUs (AMD EPYC).", "pydefect, finite-size charge corrections, 26 runs: 2 to 3 s each on 4 vCPUs, summing to 60 s.", "Its runs, timed or not, include those on the perfect crystal, and the semilocal search for the defect's structures."]}}